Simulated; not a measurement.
{"film": "amorphous In–Ga–Zn oxide (In:Ga:Zn = 3:2:1)", "defect": "one added F", "series": "Added F atoms in amorphous In–Ga–Zn oxide (In:Ga:Zn = 3:2:1), from site to site", "method": "Plane-wave PAW DFT in our DFT code, at the one k-point (¼, ¼, ¼) and at the film's own fixed lattice. r²SCAN found the structures, with the middle of a smooth cutoff at 330 eV in the searches and then at 540 eV. HSE06, DD-PBE0 and HISS are single points at those structures, at 510 eV. DD-PBE0 has 1/ε∞ = 0.267 of exact exchange, by the film's calculated ε∞, and HISS is a double range-separated hybrid. An even number of electrons was relaxed without spin, and then tested for a lower magnetic state in r²SCAN, but not in the hybrids. \"HSE06, relaxed\" is no single point, but has each structure converged again in HSE06. At each charge DFT relaxed starting structures about the site. Where a first round of those gave a form of the wanted sort, with an even number of electrons, a learned potential proposed more. The lowest form of that sort was taken, which needn't be the lowest in the cell. Where hops were searched, it then settled, step by step, into any lower minimum that it reaches with its charge kept, either over less than 0.2 eV or, if that minimum is no hop away, by a way no higher than its lowest hop. The film wasn't annealed about it. Only the ion F⁻ was searched, between the film's atoms or in the place of an O that it pushes out. The first starts lay within about 3.5 Å of the chosen O, and were followed wherever they relaxed to. A formation energy has the Fermi level at the same method's conduction edge, counts F from ½F₂ at rest, and has Kumagai and Oba's correction for a charge's images. The edges are from a 2×2×2 mesh through Γ. Electrons that spread over more than a quarter of the atoms are the band's, and give no value. Atoms' charges and spins, lengths and harmonic wavenumbers are r²SCAN's, the last with all but the defect's own atoms held. A free energy adds the ideal gases, those atoms' modes and an O₂'s spin states, less the chosen O's three modes for each O of the film that those atoms include or replace, and no other change in the film's vibrations or edges. To see whether the glass itself had relaxed, each of r²SCAN's forms was undone and relaxed, which can miss a gain. A form one hop away wasn't, and may include one. It's the end of a hop that was recorded, and others may end lower. In, Ga and Zn count as bonded to O, F or N within 2.65, 2.35 and 2.5 Å, and to Cl within 0.35 more. Two anions are bonded within 2.1 Å, or 2.3 with Cl. A metal's count of O leaves out an added O₂. Its bond to O is broken or made if it passes that length by 0.15 Å on both sides. Coordinates are in Å from the middle of the defect's anions, or from the O that has most of a lone hole, as are a form's distances to the chosen site and to other forms. The film's change leaves out any atom that is added or taken out, with its bonds.", "film's_making": "The film is modelled by 8 cubic, periodic and stoichiometric cells of 174 atoms, with no surface and no hydrogen of their own. A learned potential cooled each from a melt, at 10 K/ps from 1,900 to 700 K, at no pressure. r²SCAN relaxed the cells to zero pressure, though a cube keeps a shear stress of about 1 GPa, and aged them: it put a vacancy (neutral, and +2) or a proton at each O, or a hydride beside each metal atom, relaxed, undid that and relaxed again, and kept any form that was over 0.04 eV lower with no O–O or metal–metal bond. A wider search can still find lower ones. A sputtered or ALD film isn't made so, and its structure may differ.", "known_errors": "At 30 sites of ten such defects in three compositions, r²SCAN's search was repeated with up to twice the starts and other random shakes. Of their 55 forms, 51 kept their energy within 0.05 eV. The other four differed by 0.3 to 0.5 eV (20 to 35% of r²SCAN's mean gap), two each way, so a search can miss a lower form. In cells four times as large, relaxed again in r²SCAN at the lower cutoff and with no new search, 55 formation energies moved by 0.13 eV, and 39 levels by 0.12 (root mean squares; both about 9% of that gap). Those of charged added O, of two holes and of two trapped electrons moved by up to 0.5. At the same structures, 16 r²SCAN levels differed in VASP by 0.04 eV, and 47 formation energies by 0.08 (root mean squares; 3 and 6% of that gap).", "lab_check": "No energy or level of this defect in an amorphous film was compared with a measurement, so those and their trends with composition are unchecked. In crystals, the enthalpies of making ZnF₂ and GaF₃ from their metals' oxides and F₂, with O₂ given off, were compared with measured ones, at 298 K and with r²SCAN's harmonic modes. HSE06's were 2.5% off (0.05 eV for each F; a root mean square), within our bar of 0.2 eV, r²SCAN's and DD-PBE0's 3%, and HISS's 6%. HSE06's gap of amorphous InGaZnO₄ is 21% under measured ones, and DD-PBE0's and HISS's are 8 to 9% over.", "cell": {"atoms": "In36 Ga24 Zn12 O102", "side_Å": 12.98, "film's_density_g/cm³": 6.15}, "site": "cell 5, site 109, an O that was chosen at random, apart from its cell's others", "cell's_gap_eV": {"r²SCAN": 1.36, "HSE06": 2.47, "DD-PBE0": 3.33, "HISS": 3.4, "HSE06, relaxed": 2.52}, "calculated_static_permittivity_in_the_correction": 14.0, "charges": [{"charge": "−1", "starting_structures": "45", "it_is": "a fluoride ion", "its_anions": [{"atom": "F", "its_metals_(and_how_many_O_each_has)": "In at 2.16 Å (4 O), In at 2.26 Å (4 O)", "Bader_charge_e": -0.8}], "from_the_chosen_site_Å": 5.42, "film's_change": {"furthest_move": "O by 0.43 Å", "bonds_broken": "1 Ga–O"}, "atoms_within_3.5_Å_xyz": "F 0.00 0.00 0.00; In 2.05 -0.03 -0.66; In -1.37 -1.56 -0.89; Ga 0.02 2.51 -0.18; O 1.36 1.89 -1.26; O 2.32 -0.76 1.23; O -2.72 -0.31 0.10; O -0.82 -0.53 -2.62; O -1.65 2.21 -0.85; O -1.39 0.49 2.53; O -0.02 -2.94 -0.23; O 0.57 2.47 1.62; Ga 0.32 1.13 2.94; O 2.06 -1.52 -2.08; In -2.76 1.49 1.05", "its_own_atoms'_wavenumbers_cm⁻¹": [373, 242, 213], "formation_energy_eV": {"r²SCAN": -3.17, "HSE06": -3.17, "DD-PBE0": -3.58, "HISS": -3.98, "HSE06, relaxed": -3.19}, "of_which_the_images'_correction_in_r²SCAN_eV": 0.08, "to_add_for_a_free_energy_eV": {"against": "1 bar of F₂", "100 °C": 0.32, "250 °C": 0.44}}], "notes": ["At charge −1, this is the form into which it settled while its hops were searched, 0.03 eV under the first search's lowest in r²SCAN."], "note_on_the_runs": "A run of rough relaxations has up to four, with the time of all and the steps of the longest.", "run_times": ["rough r²SCAN relaxations of a search, in our DFT code, 15 runs (174 to 175 atoms): 57 to 1,814 s each on 4 vCPUs (AMD EPYC, AMD EPYC 9755, Intel Xeon).", "relaxations with a learned potential, and not DFT (175 atoms): 7 s on one shared H100.", "r²SCAN relaxation and single point, in our DFT code, 4 runs (174 to 175 atoms): 168 to 539 s each on 8 vCPUs (AMD EPYC, Intel Xeon).", "single points in HSE06, DD-PBE0, HISS, with the search for lower states, in our DFT code, 3 runs (174 to 175 atoms): 41 to 54 s each on one H100.", "HSE06 relaxation and single point, in our DFT code, 3 runs (174 to 175 atoms): 23 to 33 s each on one H100.", "r²SCAN force constants by finite differences, in our DFT code, 3 runs (174 to 175 atoms): 209 to 552 s each on 8 vCPUs (AMD EPYC, AMD EPYC 9755, Intel Xeon).", "the molecule F₂ in each method, with its modes, in our DFT code (2 atoms): 270 s on 8 vCPUs (AMD EPYC).", "single points in r²SCAN, HSE06, DD-PBE0, HISS, with the search for lower states, in our DFT code (174 atoms): 139 s on one H100.", "single points in HSE06, with the search for lower states, in our DFT code (174 atoms): 41 s on one H100."]}